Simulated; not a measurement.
{"formula": "ZrPt2Zn", "space_group": "Pmmn", "property": "optical response and colour of a metal", "method": {"name": "r²SCAN", "program": "dft", "known_error": "In our tests on 21 metals, its reflectance near 633 nm missed the measured one by 4 percentage points in the median, but by 19 to 28 in copper, TiN and AuAl₂, and in an earlier test by 38 in VN."}, "notes": ["The spectrum is that of independent particles, without local fields or spin–orbit coupling. The free electrons' damping isn't calculated, but taken as 0.1 eV. The transitions between bands are smeared by 0.1 eV, and their lifetimes, which would smooth peaks and dips, are left out.", "A reflectance is a flat surface's at normal incidence, and the colour is that of its mirror reflection in daylight. They and ε are means over polarisations. The film is free-standing and has that mean ε, and the sunlight is AM1.5G. The sphere is far smaller than the wavelength, and a value for a range is a mean over photon energy.", "The lowest plasmon is taken as the first energy at which ε₁ rises through zero with an ε₂ under 2, or under 5 if that zero is sharp. The strongest peak of energy loss can lie far higher. Over 8 eV ε₁ often grazes zero, so the plasmon can be many eV wide, and another zero could have counted. Its energy hasn't been tested against measurement."], "values": {"unscreened_plasma_energy_of_free_electrons_eV": 4.57, "least_unscreened_plasma_energy_over_polarisations_eV": 3.88, "polarisation_of_plasmon_and_onset": "along a", "lowest_plasmon_eV": 13.56, "interband_onset_eV": null, "reflectance_percent": {"450 nm": 50, "550 nm": 52, "633 nm": 54, "650 nm": 54}, "permittivity_at_633_nm": {"ε1": 4.7, "ε2": 22}, "interband_ε2": {"0.5 eV": 30, "0.75 eV": 23, "1 eV": 27, "1.25 eV": 30, "1.5 eV": 24, "2 eV": 22, "3 eV": 16, "5 eV": 11}, "colour_CIELAB": {"L*": 77, "a*": 1, "b*": 2, "C*": 3}, "sunlight_absorbed_by_an_opaque_piece_percent": 44, "daylight_through_a_10_nm_film_percent": 21, "width_of_hyperbolic_range_eV": 0.0, "absorption_of_a_small_sphere_in_water_um2_per_um3": {"400 to 700 nm": 13, "700 to 1350 nm": 4.8}, "mean_interband_ε2_from_800_to_2500_nm": 27}, "structure": {"origin_choice": 2, "cell": {"a": 4.682, "b": 5.69, "c": 4.863}, "sites": [["Zr", "2a", 0.25, 0.25, 0.1654], ["Pt", "4e", 0.25, 0.5002, 0.6834], ["Zn", "2b", 0.25, 0.75, 0.2063]], "relaxed_in": "r²SCAN", "starting_structure": "a calculated one from the Open Quantum Materials Database"}, "ground_state": {"method": "r²SCAN", "program": "dft", "energy_above_hull_meV_per_atom": 0, "magnetic_order": "none"}, "notes_on_the_results": {"notes": ["The free electrons' plasma energy is 4.57 eV (5.3 along a, 3.9 along b and 4.5 along c). The plasmon is given for light polarised along a, where the crystal conducts best. That polarisation's ε₁ first rises through zero at 1.95 eV, but with an ε₂ of 14 that is too damped to count as a plasmon. The lowest zero that is sharp, or has little loss, is the plasmon at 13.56 eV.", "Up to 8 eV, the mean ε₂ of the transitions between bands has a local peak of 30 at 1.2 eV. For light polarised along a, the ε₂ of the transitions between bands is already over 1 at 0.3 eV, the lowest energy that is looked at, so no onset is given. A clear window, in which it stays under 1 just above the plasmon, is looked for only where the plasmon lies under 5 eV.", "At 633 nm, by axis, ε is 0.16 + 14i along a, −3.4 + 25i along b and 17 + 26i along c. Depending on the polarisation, it reflects 48% along a, 60% along b and 53% along c, a contrast of 12 points.", "The absorption of a small sphere of it in water has no strong, clear peak between 0.5 and 5 eV, but rises to 45 μm² per μm³ by 5 eV. The sphere's plasmon needs ε₁ near −3.5 and a small ε₂.", "From 0.80 eV to 2.33 eV, ε₁ is negative for one polarisation and positive for another, and that is the widest of several such stretches. But to count as hyperbolic it has to be larger in size than ε₂ in both, and no such range is 0.05 eV wide. Within that stretch it comes nearest at 1.52 eV, where ε is −8.6 + 22i along a, 6.4 + 31i along b and 13 + 19i along c."]}, "run_times": {"this_property": ["r²SCAN single point with independent-particle optics (8 atoms, 490 k-points, 245-point k-mesh for the optics, 132 bands, k·p interpolation between the k-points): 1.7 min on 4 vCPUs (AMD EPYC)."]}}